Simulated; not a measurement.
{"formula": "Fe5Ge", "space_group": "Cmmm", "property": "magnetocrystalline anisotropy and orbital moments", "method": {"name": "r²SCAN with spin–orbit coupling, in the projected form, by second variation, summed by tetrahedra", "program": "dft", "known_error": "On 20 ferromagnetic metals in our tests, given their measured structures and orders, it had the measured easy direction for 16 and the anisotropy constant within a factor of two for 10, but another order can reverse its sign. r²SCAN has no unique form for spins that can tilt. On 60 random magnets with small cells, in the DFT code but with smearing, older PAW data and coarser k-meshes, the spin–orbit part in its multicollinear form, which we trust less, differed from the projected form's by a median of 21%, and had the other sign for 6. In the projected form, second variation came within 10% of self-consistent runs for 56 of the 58 of those that had both."}, "notes": ["Spin–orbit coupling is added to the collinear state by second variation. In r²SCAN the spin moments within atomic spheres are Fe1 2.56, Fe2 2.79, Fe3 2.80, Ge −0.11 μB.", "The anisotropy field is 2K/M, the magnetic hardness is √(K/μ₀M²), and the bound on the energy product is for a coercivity as large as that field.", "The anisotropy is for 0 K, and includes the dipolar energy. We haven't tested the orbital moments against measurements.", "An element's sites are numbered as they come in the structure.", "The remaining notes are on the crystal's structure and ground state.", "r²SCAN puts the magnetic metals Cr, Fe and Co too low in energy beside many of their compounds, so one that has been made can seem unstable, most of all where that element is among its competing phases.", "r²SCAN can give a metal moments that are too large, or that the real one lacks, and can choose the wrong order."], "caution": "The crystal's structure or ground state is in some doubt; see the notes after the results.", "values": {"anisotropy_constant_MJ_per_m3": 1.05, "anisotropy_energy_meV_per_magnetic_atom": 0.095, "easy_axis": "c", "hard_axis": "a", "direction_is_clear_of_the_k_point_error": true, "anisotropy_field_T": 1.3, "magnetic_hardness_parameter": 0.55, "bound_on_the_energy_product_kJ_per_m3": 878, "spin_magnetisation_T": 2.1, "orbital_moments_μB": {"spins along c": {"Fe1": 0.084, "Fe2": 0.067, "Fe3": 0.051}, "spins along b": {"Fe1": 0.057, "Fe2": 0.057, "Fe3": 0.05}}}, "structure": {"cell": {"a": 3.95, "b": 11.729, "c": 3.133}, "sites": [["Fe", "2a", 0, 0, 0], ["Fe", "4i", 0, 0.3305, 0], ["Fe", "4j", 0, 0.1638, 0.5], ["Ge", "2c", 0.5, 0, 0.5]], "relaxed_in": "r²SCAN", "starting_structure": "a calculated one from the Alexandria database"}, "ground_state": {"method": "r²SCAN", "program": "dft", "energy_above_hull_meV_per_atom": 30, "magnetic_order": "ferromagnetic"}, "notes_on_the_results": {"notes": ["The easiest direction is c. Spins along b cost 0.095 meV per magnetic atom more, and along a, the hardest, 0.176. The barrier between the first two is K = 1.05 MJ/m³, to within about 0.09 from the k-points and how they are summed.", "In meV per magnetic atom, the energy along b less that along c is made of +0.069 from spin–orbit coupling in second variation with smearing, +0.016 from removing the smearing and +0.010 from the dipolar fields between the atoms (without a sample's shape). Half the change in each element's spin–orbit energy is Fe +0.074, Ge −0.005. That splits what two elements cause together equally between them, and would add up to the first part if second order were exact.", "Orbital moments are means over a site's atoms, projected on orthogonalised (Löwdin) atomic orbitals, in second variation, and positive where parallel to the atom's spin.", "The dipolar part is summed over the spin density of the run without spin–orbit coupling. It leaves out each atom's field on itself, taking an atom to be all the points that lie nearest to it.", "In its projected form, r²SCAN sees the spin density only along the direction that is being tested, so a tilt of the spins away from that direction has no exchange field.", "The finest k-mesh has 19,440 points. The directions' energies are summed on it by tetrahedra, which have no smearing but converge more slowly with the k-mesh. The density, the spin and orbital moments and the elements' shares have a Gaussian smearing of 0.1 eV. The PAW data and the cutoff, of 561 eV, are the defaults of the DFT code.", "The remaining notes are on the crystal's structure and ground state.", "Another structure of this formula, one from OQMD in space group P-3m1, lies 22 meV per atom below the crystal."]}, "run_times": {"this_property": ["r²SCAN single point (6 atoms, 720 k-points, spin-polarised): 24 s on 4 vCPUs (Intel Xeon).", "NumPy and SciPy, dipolar sum over the spin density: 3 s on 4 vCPUs (Intel Xeon).", "r²SCAN single point with force-theorem magnetic anisotropy, continued from the converged state, 2 runs (6 atoms, 720 k-points, spin-polarised): 3.8 min (5,760-point k-mesh for the non-self-consistent bands) and 8.7 min (19,440-point k-mesh for the non-self-consistent bands) on 4 vCPUs (Intel Xeon).", "Together these used 52 vCPU-minutes."]}}